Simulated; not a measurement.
{"material": "amorphous Hf₀.₆Ta₀.₄O₂.₂ on 4H-SiC", "family": "amorphous insulators on GaN and silicon carbide", "design": {"channel": "4H-SiC", "host": "Hf", "guest": "Ta", "share": 0.4, "nitrogen": 0}, "what": "band alignment of amorphous Hf₀.₆Ta₀.₄O₂.₂ on 4H-SiC(0001)", "method": "The line-up is the mean of 10 stacks in r²SCAN, and the insulator's edges are the median of 6 vibrating cells in dielectric-dependent PBE0. All were quenched with the learned potential PET-MAD. The channel's edges are HSE06's, with spin–orbit coupling. The code is our DFT code, but for the channel's lattice and spin–orbit shift and the permittivity, which are VASP's. The interfaces are abrupt, with no interlayer. A stack has a gap if r²SCAN gives it over 0.3 eV at its one k-point. The others are averaged in, and the barriers are unsound if they are the majority. The optical permittivity is from r²SCAN in VASP.", "check_against_measurements": {"summary": "Barriers for holes were compared with 18 photoemission values from three groups, mostly of simple oxides on GaN. A change of insulator within one group's values was 0.63 eV off, against 1.03 eV for predicting no change, but among the metal oxides alone it was hardly better than predicting no change. Barriers for electrons failed the same check (1.6 eV off, no better than no change), and oxynitrides, the interface's own dipole and the other properties are unchecked.", "properties": {"barrier for holes": {"bar": "missed, with an error in a change of 0.63 eV, where 0.5 was allowed and predicting no change gives 1.03", "least_change_taken_as_resolved": "0.65 eV"}}, "failed": {"barrier for electrons": "an error in a change of 1.63 eV, against a bar of 0.50 and 1.60 for predicting no change"}}, "known_limit": "Against 12 measured cases on GaN and SiC, ten of this method's conduction edges were within about 0.8 eV, as often high as low. MgO's was about 3 eV too low, and that of an oxide of Al and Ti 1.5 eV too high. So a change in the barrier for electrons between insulators was no better than predicting none.", "caveats": ["By our own rule, a cell is partly crystallised if its cations' strongest Bragg peak is over half a perfect crystal's. Glassy ones have 0.15 to 0.4 of it, and some lie between.", "The hybrid's gaps of these glasses can miss those of real films by about 2 eV either way. Silica's is 9.9 eV against a measured 8.9 (Afanas'ev and Stesmans, 2000), and MgO's barriers on GaN are 2.3 eV for holes and 0.1 for electrons, against a measured 1.2 and 2.8 (Supardan and colleagues, 2019)."], "against_photoemission": "This very pair wasn't compared. In the check's HfO₂ on 4H-SiC, the insulator's conduction edge over the channel's valence edge is 0.23 eV above one group's measured value, and the barrier for holes is 0.57 eV above one group's measured value. This design may miss by another amount.", "percent_of_stacks_with_a_gap": 100.0, "channel_gap_ev": 3.137, "values": {"electron_barrier_ev": 0.605, "hole_barrier_ev": 2.167, "insulator_gap_ev": 5.91, "density_g_cm3": 7.97, "optical_permittivity": 3.97}, "standard_errors_of_sampling": {"electron_barrier_ev": 0.102, "hole_barrier_ev": 0.107, "insulator_gap_ev": 0.08, "density_g_cm3": 0.115, "optical_permittivity": 0.046}, "partly_crystallised_but_counted_with_the_rest": {"stacks": "0 of 10", "cells_of_the_glass": "0 of 6"}, "definitions": "The barrier for holes is the channel's valence edge less the insulator's, and that for electrons is the insulator's conduction edge less the channel's. By our own rule, the glass's valence edge passes over one filled level for every 20 anions, which in oxides usually puts it 0.2 to 0.7 eV under the highest, and with nitrogen can put it further. Its conduction edge passes over up to as many empty levels that are spread over fewer than ten atoms.", "run_times": ["r²SCAN and HSE06 on the channel's crystal in our DFT code (8 atoms): 8 s on 16 vCPUs (Intel Xeon).", "melt, quench and vibrations of the glass with PET-MAD, 6 runs (96 atoms): 2,324 to 2,488 s each on 4 vCPUs (AMD EPYC).", "r²SCAN relaxation of the glass in our DFT code, 6 runs (96 atoms): 133 to 468 s each on 16 vCPUs (AMD EPYC, Intel Xeon).", "levels of the glass in our DFT code, once with HSE06 and twice with dielectric-dependent PBE0, 6 runs (96 atoms): 323 to 641 s each on 16 vCPUs (AMD EPYC, Intel Xeon).", "melt and quench of the insulator on the channel with PET-MAD, 10 runs (276 atoms): 741 to 1,582 s each on 16 vCPUs (AMD EPYC, Intel Xeon).", "r²SCAN relaxation of the stack in our DFT code, 10 runs (372 atoms): 220 to 579 s each on 16 vCPUs (AMD EPYC, Intel Xeon)."]}